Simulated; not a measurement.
{"formula": "Ca13Al14", "space_group": "C2/m", "property": "vacancy", "of": {"defect": "Ca vacancy", "site": ["Ca", "2a", 0, 0, 0], "charge": 0}, "method": {"name": "r²SCAN supercell, relaxed in a fixed cell", "program": "dft", "known_error": "In 25 pure metals the vacancy's energy was 0.3 eV from the measured one on average and up to 1.1 eV off; no alloy or metallic compound was checked, and of magnetic compounds only two oxides, whose O vacancies were 0.3 and 0.9 eV too high."}, "notes": ["It is in a supercell of 54 atoms that repeats every 9.8 Å.", "Its cell was run without spin, so no moment was looked for.", "In the compound the chemical potential of Ca is at most its element's, and wherever it is lower, the vacancy costs less by as much.", "An element's sites are numbered in the order in which the structure lists them."], "values": {"formation_energy_with_its_atom_put_in_its_element_eV": 1.06, "the_same_with_no_atom_moved_eV": 1.51, "element_as": "fcc Ca (space group Fm-3m)", "change_of_net_moment_muB": null}, "structure": {"cell": {"a": 15.452, "b": 9.81, "c": 9.684, "beta": 108.31}, "sites": [["Ca", "2a", 0, 0, 0], ["Ca", "4i", 0.1957, 0, 0.5844], ["Ca", "4i", 0.4963, 0, 0.297], ["Ca", "8j", 0.1381, 0.2182, 0.2736], ["Ca", "8j", 0.1462, 0.2026, 0.8664], ["Al", "4g", 0, 0.3549, 0], ["Al", "4h", 0, 0.2254, 0.5], ["Al", "4i", 0.0018, 0, 0.6568], ["Al", "4i", 0.2598, 0, 0.1566], ["Al", "4i", 0.3406, 0, 0.9327], ["Al", "8j", 0.1579, 0.3657, 0.5832]], "relaxed_in": "r²SCAN", "starting_structure": "a calculated one from the Materials Project"}, "ground_state": {"method": "r²SCAN", "program": "dft", "energy_above_hull_meV_per_atom": 2, "magnetic_order": "none"}, "notes_on_the_results": {"notes": ["Of the sites that DFT relaxed, the cheapest is Ca1.", "Relaxing moves the nearest atoms: 6 Al by 0.11 Å outwards on average; 8 Ca by 0.19 Å inwards on average.", "A learned potential (PET-OMat) gave DFT its first guesses, and found no other low minimum by pushing the atoms around this vacancy. Also relaxed: Ca4, 0.87 eV higher (its largest move is Ca's 0.64 Å and its shortest new contact is Al–Ca at 3.40 Å). That comparison is only on the relaxation's coarser k-points. Further sites were relaxed only with that potential, which puts Ca2, Ca5 and Ca3 higher, though it can misrank them."]}, "run_times": {"this_property": ["The learned potential PET-OMat, relaxations of a supercell with a vacancy (53 atoms, 5 defect positions): 28 s on 16 vCPUs (Intel Xeon).", "r²SCAN relaxation in a fixed cell, 3 runs (12 k-points): from 17 s (53 atoms, 4 steps) to 35 s (53 atoms, 5 steps) on 16 vCPUs (AMD EPYC), summing to 74 s.", "r²SCAN single point (27 atoms, 200 k-points): 19 s on 16 vCPUs (AMD EPYC).", "r²SCAN single point, 3 runs: from 13 s (27 atoms, 24 k-points) to 2.2 min (53 atoms, 12 k-points) on 4 vCPUs (Intel Xeon), summing to 3.7 min.", "r²SCAN relaxation in a fixed cell (53 atoms, 12 k-points, 6 steps): 48 s on 16 vCPUs (AMD EPYC).", "r²SCAN single point (53 atoms, 100 k-points): 41 s on 16 vCPUs (AMD EPYC).", "Together these used 71 vCPU-minutes.", "Its runs, timed or not, include those on the perfect crystal, but not any shared ones behind its element's energy."]}}